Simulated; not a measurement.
{"formula": "ScHfSb2", "space_group": "R-3m", "property": "optical response and colour of a metal", "method": {"name": "r²SCAN", "program": "dft", "known_error": "In our tests on 21 metals, its reflectance near 633 nm missed the measured one by 4 percentage points in the median, but by 19 to 28 in copper, TiN and AuAl₂, and in an earlier test by 38 in VN."}, "notes": ["The spectrum is that of independent particles, without local fields or spin–orbit coupling. The free electrons' damping isn't calculated, but taken as 0.1 eV. The transitions between bands are smeared by 0.1 eV, and their lifetimes, which would smooth peaks and dips, are left out.", "A reflectance is a flat surface's at normal incidence, and the colour is that of its mirror reflection in daylight. They and ε are means over polarisations. The film is free-standing and has that mean ε, and the sunlight is AM1.5G. The sphere is far smaller than the wavelength, and a value for a range is a mean over photon energy. The dip is the lowest clear local minimum from 390 to 750 nm, and its place is only rough.", "The lowest plasmon is taken as the first energy at which ε₁ rises through zero with an ε₂ under 2, or under 5 if that zero is sharp. The strongest peak of energy loss can lie far higher. Over 8 eV ε₁ often grazes zero, so the plasmon can be many eV wide, and another zero could have counted. Its energy hasn't been tested against measurement."], "structure": {"cell": {"a": 4.111, "c": 20.312}, "sites": [["Sc", "3a", 0, 0, 0], ["Hf", "3b", 0, 0, 0.5], ["Sb", "6c", 0, 0, 0.2494]], "relaxed_in": "r²SCAN", "starting_structure": "a calculated one from the Alexandria database"}, "values": {"unscreened_plasma_energy_of_free_electrons_eV": 4.37, "least_unscreened_plasma_energy_over_polarisations_eV": 4.03, "polarisation_of_plasmon_and_onset": "across c", "lowest_plasmon_eV": 16.67, "interband_onset_eV": null, "reflectance_percent": {"450 nm": 41, "550 nm": 41, "633 nm": 41, "650 nm": 41}, "permittivity_at_633_nm": {"ε1": 7.4, "ε2": 13}, "dip_in_reflectance": {"wavelength_nm": 510, "reflectance_percent": 40}, "interband_ε2": {"0.5 eV": 19, "0.75 eV": 12, "1 eV": 10, "1.25 eV": 10, "1.5 eV": 12, "2 eV": 13, "3 eV": 14, "5 eV": 9.4}, "colour_CIELAB": {"L*": 70, "a*": 1, "b*": 0, "C*": 1}, "sunlight_absorbed_by_an_opaque_piece_percent": 54, "daylight_through_a_10_nm_film_percent": 33, "width_of_hyperbolic_range_eV": 0.0, "absorption_of_a_small_sphere_in_water_um2_per_um3": {"400 to 700 nm": 13, "700 to 1350 nm": 8.7}, "mean_interband_ε2_from_800_to_2500_nm": 12}, "ground_state": {"method": "r²SCAN", "program": "dft", "energy_above_hull_meV_per_atom": 68, "magnetic_order": "none"}, "notes_on_the_results": {"notes": ["The free electrons' plasma energy is 4.37 eV (4.5 across c and 4.0 along c). The plasmon is given for light polarised across c, where the crystal conducts best. That polarisation's ε₁ first rises through zero at 1.13 eV, but with an ε₂ of 11 that is too damped to count as a plasmon. The lowest zero that is sharp, or has little loss, is the plasmon at 16.67 eV.", "Up to 8 eV, the mean ε₂ of the transitions between bands has local peaks of 15 at 3.4 eV and 7.9 at 6.8 eV. For light polarised across c, the ε₂ of the transitions between bands is already over 1 at 0.3 eV, the lowest energy that is looked at, so no onset is given. A clear window, in which it stays under 1 just above the plasmon, is looked for only where the plasmon lies under 5 eV.", "At 633 nm, depending on the polarisation, it reflects 42% across c and 39% along c, a contrast of 3 points.", "Between 0.5 and 5 eV, a small sphere of it in water absorbs with its most prominent peak at 1.09 eV, where its cross-section for each volume is 9.7 μm² per μm³ and ε is −1.2 + 11i for the polarisation that absorbs most. By 5 eV that cross-section has risen further, to 57. The sphere's plasmon needs ε₁ near −3.5 and a small ε₂.", "From 3.99 eV to 4.27 eV, ε₁ is negative for one polarisation and positive for another. But to count as hyperbolic it has to be larger in size than ε₂ in both, and no such range is 0.05 eV wide. Within that stretch it comes nearest at 4.07 eV, where ε is 1.1 + 14i across c and −1.1 + 14i along c."]}, "run_times": {"this_property": ["r²SCAN single point with independent-particle optics (4 atoms, 784 k-points, 73 bands, k·p interpolation between the k-points): 75 s on 4 vCPUs (AMD EPYC)."]}}